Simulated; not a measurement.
{"property": "capture of carriers at a defect's level", "host": "cuprite Cu₂O", "formula": "Cu2O", "space_group": "Pn-3m", "defect": "a vacancy of Cu", "symbol": "v_Cu", "level": "(0/-1)", "series": ["Capture at the levels of v_Cu in cuprite Cu₂O", "Capture at the (0/-1) level of v_Cu in cuprite Cu₂O, alone and with a neighbouring defect", "Capture at the (0/-1) level of defects on a site of Cu in cuprite Cu₂O", "Capture at the (0/-1) level of a vacancy on a cation's site, in several hosts"], "method": "Every value is calculated by DFT, and not measured, in our plane-wave PAW DFT code. Each is under its method's name: the screened hybrid HSE06; DD-r²SCAN, which is r²SCAN with a share of 1/ε∞ = 0.156 of unscreened exact exchange; the middle-range hybrid HISS; or plain r²SCAN, whose gap is too narrow. The cell has 120 sites, on r²SCAN's lattice, with one mean-value k-point and smooth cutoffs centred on 510 eV (HSE06 and HISS) and 540 eV (DD-r²SCAN and r²SCAN). Each charge's start came from a search of many sites, shapes and spins in r²SCAN and HSE06, on an earlier build. HSE06 relaxed those starts. To find two states that a downhill path joins, one charge's structure is then given the other charge and relaxed. Each method relaxed both states at those spins, and followed each along the line through the minima, with closed shells kept unpolarised. Lower electronic states were searched for at both minima's structures, and not at the other points. The points take a looser SCF tolerance than the default, which moved a test's energy by under 0.2 meV. Where the carrier leaves its orbital on the defect, the difference of the two curves is extended as a straight line. Levels have Kumagai and Oba's correction (Phys. Rev. B 89, 195205), and count from that method's own band edges. The ions beyond the cell are added, as a second vibration that a point charge displaces, to the relaxation energies, Huang–Rhys factors, light, barriers and cross-sections. Cross-sections follow Alkauskas, Yan and Van de Walle (Phys. Rev. B 90, 075202), on each method's anharmonic curves. All take HSE06's electron–phonon coupling with the bands within 26 meV of the edge, uncorrected for the cell's charge, and a point charge's Sommerfeld factor at HSE06's harmonic mean mass. That analysis is by our own code. There is no spin–orbit coupling, dispersion term, vibrational entropy or narrowing of the gap by vibrations.", "lab_check": {"result": "This kind missed most of the marks that were set before it was compared with measurements. Only its levels passed. The figures are HSE06's, mostly for Si, Ge and GaN, and no gate oxide or silicon nitride was checked.", "levels": "Passed in HSE06 and DD-r²SCAN, and missed in the other two. 55 of 57 were found, and missed by 0.13 eV on average (10% of the gap), and by up to 0.67. DD-r²SCAN's missed by 0.13, HISS's by 0.18 and r²SCAN's by 0.28. Differences within a host missed by 0.14 eV, which is 90% of their mean size, though those over 0.2 eV had the right sign in 93% of pairs. The only three in oxides (Ga₂O₃ and ZnO) were all about 0.4 eV too shallow (34 to 71% of their depth). HSE06's gaps of GaN and AlN are 8% too narrow, and the other hybrids' 5 to 16% too wide. Oxides' gaps may be further off.", "relaxation_energies": "Missed. 20 were too large by 0.17 eV on average (53% of the measured mean), as an offset and not a factor, and the other hybrids' were larger still. In GaN about 0.07 eV of that comes from how the measured ones are defined. Changes within a host were good to 28%, and those over 0.1 eV had the right sign in 96% of pairs. Ten phonon energies were 37% too low, largely as they leave out the ions beyond the cell.", "light": "Missed. All 16 energies were too low, by 0.45 eV on average (17%; DD-r²SCAN's missed by 12% and HISS's by 11%) and by up to 1.3 in ZnO, though changes over 0.2 eV within a host all had the right sign. Ten widths in GaN were within 11% on average, but their order was unreliable.", "cross_sections": "Missed badly. 30 of 44 got a value. The 16 that release under three times their relaxation energy were off by a median factor of 10, and by up to 10⁵. The other 14 were off by a median factor of about 6,000, and by up to 10¹⁰ or more, nearly all too low, as were all 7 at attractive centres.", "barriers": "Missed. The cross-sections' own had a value for only 11, which missed by 0.02 eV on average, or as much as their size. Of the 16 classical barriers on the curves, 8 were under 0.1 eV, and the rest were 0.12 to 2.3 eV. So a high barrier or a small cross-section here doesn't show that the real capture is slow."}, "known_error": "A random sample, of 69 levels of 25 defects, was repeated in HSE06 in a cell about twice as large, at one k-point. In gaps over 2 eV the levels moved by 0.3% of the gap on average, the relaxation energies by 1.5% of their mean and the barriers by 5% of theirs. In narrower gaps those were 1.3%, 7% and 27%, the last mostly in a few cases. Cross-sections typically moved under twofold, but at worst by over 10⁵ (in Ge). By the later, fuller set of those repeats, about one in nine distances between the minima, and one in seven Huang–Rhys factors, moved by 10% or more. Searching 26 crossings in all coordinates changed their barriers by about 20% of their mean, and lowered 5 by over 0.1 eV. In a small cell, VASP's HSE06 repeated 172 sums of the two relaxation energies to 0.3% of their mean in the wider gaps, and to 0.5% in the narrower. In one more it ended in another electronic state, and was 55% higher. A barrier that rests on an extended curve is rough. Searching 61 defects again, with three times the random moves, found a lower state at 7 of their 183 stable charges (4%).", "definitions": "Q is the mass-weighted distance along the straight line from the higher charge's minimum (x = 0) to the lower's (x = 1). A charge's relaxation energy is its energy at the other's structure above its own minimum. Its phonon energy is from the cell's curvature along Q about that minimum, and its Huang–Rhys factor counts the phonons in its relaxation. A barrier on the curves is the least classical energy at which the two states meet, with the carrier at its band's edge. Tunnelling or a crossing off the line can make a real activation energy far lower, and a repulsive centre's field adds to it. Marcus's is (released − λ)²/4λ, for the mean relaxation energy λ, where the two are within twofold. A capture is inverted if it releases more than the final charge's relaxation energy. Light's energies are vertical ones, between the level and that band's edge. They're given where they lie in the gap and both charges keep the carrier on the defect, and don't show that it glows. A width is at half height, for a Gaussian. It takes one vibration along the line for all those in the cell, and so is narrower than they would give wherever soft and stiff ones both take part. A cross-section is for direct capture by many phonons alone, into one final structure, and is the coefficient over √(3kT/m), with the density-of-states mass. It leaves out capture through excited or hydrogen-like states, other vibrations, Auger capture and light, so a real one can be far larger. The carrier is taken to be in its band, though many oxides trap holes by themselves. A host's atom between the sites, with an empty site beside it, has sometimes just swung aside by about 1 Å, with its bonds whole. A small v is a vacancy.", "notes_with_values_in_HSE06_unless_they_name_another_method": ["Some of these results are doubtful; see the notes after them."], "band_gap_eV": {"HSE06": 2.03, "DD-r²SCAN": 2.14, "HISS": 2.86, "r²SCAN": 0.79}, "level_above_valence_band_eV": {"HSE06": 0.34, "DD-r²SCAN": 0.44, "HISS": 0.48}, "distance_between_the_minima_u½Å": {"HSE06": 1.66, "DD-r²SCAN": 1.46, "HISS": 1.8}, "longest_move_of_an_atom_Å": {"HSE06": 0.11, "DD-r²SCAN": 0.1, "HISS": 0.11}, "part_of_each_relaxation_energy_from_ions_beyond_the_cell_eV": 0.03, "states": [{"charge": 0, "net_spin_μB": 1, "structure_in_HSE06": "A 2-fold site of Cu is empty.", "relaxation_is_a_rough_one_from_an_extended_curve_in": "DD-r²SCAN", "relaxation_energy_eV": {"HSE06": 0.07, "DD-r²SCAN": 0.05, "HISS": 0.1}, "phonon_energy_meV": {"HSE06": 12, "DD-r²SCAN": 10, "HISS": 14}, "Huang_Rhys_factor": {"HSE06": 3.9, "DD-r²SCAN": 2.5, "HISS": 5.4}}, {"charge": -1, "net_spin_μB": 0, "structure_in_HSE06": "A 2-fold site of Cu is empty.", "relaxation_energy_eV": {"HSE06": 0.08, "DD-r²SCAN": 0.07, "HISS": 0.11}, "phonon_energy_meV": {"HSE06": 12, "DD-r²SCAN": 11, "HISS": 14}, "Huang_Rhys_factor": {"HSE06": 4.7, "DD-r²SCAN": 3.4, "HISS": 6.1}}], "electron_capture": {"reaction": "v_Cu(0) + e⁻ → v_Cu(-1)", "centre": "neutral", "energy_released_eV": {"HSE06": 1.69, "DD-r²SCAN": 1.71, "HISS": 2.37}, "barrier_rests_on_an_extended_curve_in": "DD-r²SCAN", "barrier_on_the_curves_eV": {"HSE06": "over 2.5", "DD-r²SCAN": "over 2.5", "HISS": "over 2.5"}, "Marcus's_barrier_eV": {"HSE06": "over 2.5", "DD-r²SCAN": "over 2.5", "HISS": "over 2.5"}, "emitted_light_eV": {"HSE06": 1.61, "DD-r²SCAN": 1.64, "HISS": 2.26}, "its_width_at_0_K_eV": {"HSE06": 0.13, "DD-r²SCAN": 0.13, "HISS": 0.14}, "absorbed_light_that_frees_the_carrier_eV": {"HSE06": 1.77, "HISS": 2.48}, "doubts_on_the_cross_section": "In HSE06 the capture releases over three times its relaxation energy, where one vibration gives far too little, and other routes usually take over.", "direct_multiphonon_cross_section_at_300_K_cm²": {"HSE06": "under 1e-24", "DD-r²SCAN": "under 1e-24", "HISS": "under 1e-24"}, "in_HSE06": {"coupling_eV_per_u½Å": 0.0021, "coupling_taken_at": "v_Cu(0)", "Sommerfeld_factor_at_300_K": 1.0}}, "hole_capture": {"reaction": "v_Cu(-1) + h⁺ → v_Cu(0)", "centre": "attractive", "energy_released_eV": {"HSE06": 0.34, "DD-r²SCAN": 0.44, "HISS": 0.48}, "barrier_rests_on_an_extended_curve_in": "HSE06, DD-r²SCAN and HISS", "Marcus's_barrier_eV": {"HSE06": 0.22, "DD-r²SCAN": 0.59, "HISS": 0.33}, "emitted_light_eV": {"HSE06": 0.27, "HISS": 0.38}, "its_width_at_0_K_eV": {"HSE06": 0.13, "HISS": 0.13}, "absorbed_light_that_frees_the_carrier_eV": {"HSE06": 0.42, "DD-r²SCAN": 0.5, "HISS": 0.59}, "doubts_on_the_cross_section": "In HSE06 the capture releases over three times its relaxation energy, where one vibration gives far too little, and other routes usually take over. An attractive centre often captures much faster through its hydrogen-like states.", "direct_multiphonon_cross_section_at_300_K_cm²": {"HSE06": 2e-15, "DD-r²SCAN": 2.8e-17, "HISS": 1.1e-16}, "its_range_among_the_hybrids_in_decades": 1.9, "in_HSE06": {"coupling_eV_per_u½Å": 0.016, "coupling_taken_at": "v_Cu(0)", "Sommerfeld_factor_at_300_K": 16.0, "coefficient_at_300_K_cm³_per_s": 1.7e-08, "cross_section_cm²": {"150 K": 1.6e-15, "450 K": 2.9e-15}, "its_activation_energy_near_300_K_eV": 0.02}}, "agreement_between_methods": {"the_level_lies": {"in the gap's lower half": "HSE06, DD-r²SCAN and HISS"}, "the_lower_barrier_on_the_curves_is": {"the hole's": "HSE06, DD-r²SCAN and HISS"}, "the_electron's_capture_is": {"inverted": "HSE06, DD-r²SCAN and HISS"}, "the_hole's_capture_is": {"inverted": "HSE06, DD-r²SCAN and HISS"}, "range_of_λ_among_the_hybrids_as_percent_of_its_mean": 58}, "atoms_in_HSE06": {"orbital_that_takes_the_carrier": "By Löwdin's projections at x = 0.5 and one k-point, which can make like atoms differ, it has 29% on Cu1 (mostly d), 9% on Cu3 (mostly d), 7% on Cu4 (mostly d) and 6% on O1 (mostly p), and 11% on the half of the atoms that is furthest from the defect.", "bonds_and_near_distances_that_change_most_Å_from_0_to_-1": ["O1–O2 3.358 → 3.410", "O1–Cu1 1.785 → 1.809", "O5–Cu7 1.849 → 1.838", "Cu1–O5 1.845 → 1.856", "O3–Cu5 1.852 → 1.842", "Cu6–O4 1.847 → 1.837", "Cu3–O4 1.830 → 1.839"], "shortest_distances_between_a_vacancy's_neighbours_Å": ["O–O 3.36 → 3.41 (3.68 in the perfect crystal)"], "columns": "atom | place at x = 0, in Å from the defect's middle | move to x = 1, in Å | moments at x = 0 and 1, in μB | Bader charges likewise", "nearest_atoms": ["O1 | 0.97 -0.97 0.96 | 0.01 -0.01 0.04 | 0.06 0.00 | -1.10 -1.11", "O2 | -0.97 0.97 -0.99 | -0.01 0.01 -0.01 | 0.00 0.00 | -1.11 -1.11", "Cu1 | 2.00 -2.01 -0.06 | 0.05 -0.05 0.08 | 0.35 0.00 | 0.76 0.56", "Cu2 | 0.00 -2.04 2.06 | 0.02 -0.03 0.02 | 0.05 0.00 | 0.59 0.56", "Cu3 | 0.04 -2.10 -2.04 | -0.04 -0.02 -0.08 | 0.13 0.00 | 0.66 0.60", "Cu4 | 2.11 -0.03 -2.05 | 0.01 0.03 -0.07 | 0.10 0.00 | 0.65 0.60", "O3 | 1.08 -1.08 -3.15 | -0.01 0.01 -0.04 | 0.02 0.00 | -1.16 -1.16", "O4 | -1.07 -3.16 -1.05 | -0.01 -0.02 -0.02 | 0.01 0.00 | -1.16 -1.16", "Cu5 | 0.01 -0.01 -4.21 | -0.01 0.01 -0.03 | 0.01 0.00 | 0.58 0.57", "O5 | 3.11 -3.11 -1.03 | 0.02 -0.03 0.00 | 0.01 0.00 | -1.17 -1.17", "Cu6 | -2.13 -4.23 -2.12 | -0.01 -0.01 -0.01 | 0.01 0.00 | 0.58 0.57", "Cu7 | 4.20 -4.20 -0.01 | 0.01 -0.01 0.01 | 0.00 0.00 | 0.58 0.57"]}, "curves_in_HSE06": {"columns": "x | Q in u½Å | the cell's energy in eV above its own minimum, of v_Cu(0) | of v_Cu(-1). Brackets mark a point that the curve leaves out, as one charge's electrons are changing their state there or before it, and a dash one that wasn't obtained.", "points": ["-4.83 | -8.04 | 2.699 | 3.263", "-4.00 | -6.65 | 1.489 | 1.983", "-3.04 | -5.05 | 0.692 | 1.088", "-1.80 | -2.99 | 0.191 | 0.443", "0.00 | 0.00 | 0.000 | 0.050", "0.25 | 0.42 | 0.003 | 0.028", "0.50 | 0.83 | 0.011 | 0.012", "0.75 | 1.25 | 0.023 | 0.003", "1.00 | 1.66 | 0.040 | 0.000", "2.72 | 4.52 | (0.165) | 0.130", "4.72 | 7.84 | – | 0.587", "6.79 | 11.28 | – | 1.400", "8.91 | 14.82 | – | 2.624"]}, "host_crystal": {"primitive_cell_Å": ["4.2470 0.0000 0.0000", "0.0000 4.2470 0.0000", "0.0000 0.0000 4.2470"], "supercell_matrix": [[-2, 1, 2], [2, -2, 1], [2, 1, 2]], "nearest_image_Å": 12.7, "means_over_directions_in_HSE06": {"optical_permittivity": 6.43, "static_permittivity": 7.32, "mean_longitudinal_optical_phonon_meV": 73}, "masses_of_one_band_and_valley_in_HSE06": {"electron": {"density_of_states": 0.86, "harmonic_mean": 0.86}, "hole": {"density_of_states": 1.9, "harmonic_mean": 0.49}}}, "notes_on_the_results": {"notes_with_values_in_HSE06_unless_they_name_another_method": ["This v_Cu(0) lies 0.03 eV above the lowest that was found at that charge. The level between the two charges' lowest states is at 0.37 eV from the valence band's edge.", "When the lowest v_Cu(0) was given an electron, it relaxed to a state 0.31 eV above the lowest v_Cu(-1).", "In r²SCAN a carrier spread over the cell on relaxing, so there are no values."]}, "run_times": ["HSE06 relaxation and search for lower electronic states in our DFT code, 4 runs (119 atoms): 25 to 55 s each on one H100.", "HSE06 in our DFT code: both charges' relaxations, the points of both curves, and the searches for lower electronic states (119 atoms): 274 s on one H100.", "HSE06 relaxation of the perfect supercell, and band edges in the primitive cell, in our DFT code (120 atoms): 11 s on one H100.", "HSE06 electron–phonon couplings with the band edges in our DFT code (119 atoms): 113 s on one H100.", "DD-r²SCAN in our DFT code: both charges' relaxations, the points of both curves, and the searches for lower electronic states (119 atoms): 267 s on one H100.", "DD-r²SCAN relaxation of the perfect supercell, and band edges in the primitive cell, in our DFT code (120 atoms): 13 s on one H100.", "HISS in our DFT code: both charges' relaxations, the points of both curves, and the searches for lower electronic states (119 atoms): 256 s on one H100.", "HISS relaxation of the perfect supercell, and band edges in the primitive cell, in our DFT code (120 atoms): 23 s on one H100.", "r²SCAN in our DFT code: both charges' relaxations, the points of both curves, and the searches for lower electronic states (119 atoms): 830 s on 32 vCPUs (AMD EPYC 9755).", "r²SCAN relaxation of the perfect supercell, and band edges in the primitive cell, in our DFT code (120 atoms): 19 s on 32 vCPUs (AMD EPYC)."]}